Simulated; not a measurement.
{"formula": "Y2Mn2Si2C", "space_group": "C2/m", "property": "surface energy and work function", "of": {"face": "(2 0 -1)", "terminations": ["C, with Y at 0.83 Å beneath it as cut", "Y, with Mn at 0.86 Å beneath it as cut"]}, "method": {"name": "r²SCAN on a slab", "program": "dft", "known_error": "In our r²SCAN tests on four faces of Fe and Ni, work functions were 0.25 to 1.0 eV too low, and Fe's mean surface energy matched measurement; other magnets' are untested."}, "notes": ["The slab was started in the crystal's magnetic order, and no other was tried at the face.", "The surface stress is rough: in our test on one face of a metal, it went from 0.8 to 1.9 N/m with the mesh and the thickness.", "The moments are sizes, for each element's outermost atoms, however deep those lie. Each is within a sphere whose radius is about 0.4 of its atom's shortest bond, so a change in that bond at the face changes the value by that alone.", "The slab's two sides differ, so its energy and stress are their means, and any pair of numbers is in the order of the terminations.", "The slab is bare and stoichiometric. A learned potential (PET-OMat) chose its cut and starting positions, from which r²SCAN relaxed it, with its middle held. A reconstruction may have been missed, and no other thickness was tried.", "The remaining notes are on the crystal's structure and ground state.", "r²SCAN can give a metal moments that are too large, or that the real one lacks, and can choose the wrong order."], "values": {"mean_surface_energy_J_per_m2": 2.01, "work_function_eV": [3.38, 3.01], "mean_tensile_surface_stress_averaged_over_directions_N_per_m": 0.4, "outer_atoms_move_out_from_slab_middle_A": [{"C": -0.37}, {"Y": -0.18}], "moment_within_spheres_of_topmost_atoms_μB": [{"Mn": 1.27}, {"Mn": 3.54}], "their_moment_within_spheres_in_the_crystal_μB": [{"Mn": 2.42}, {"Mn": 2.42}]}, "structure": {"cell": {"a": 10.846, "b": 3.873, "c": 6.971, "beta": 128.1}, "sites": [["Y", "4i", 0.4329, 0, 0.7093], ["Mn", "4i", 0.2021, 0, 0.0863], ["Si", "4i", 0.1413, 0, 0.6808], ["C", "2a", 0, 0, 0]], "relaxed_in": "r²SCAN", "starting_structure": "a calculated one from the Open Quantum Materials Database", "slab": {"atoms": 14, "thickness_A": 10.6, "surface_cell": {"a": 3.87, "b": 5.92, "gamma": 70.9}}}, "ground_state": {"method": "r²SCAN", "program": "dft", "energy_above_hull_meV_per_atom": 0, "magnetic_order": "antiferromagnetic"}, "notes_on_the_results": {"notes": ["The cut breaks 18.4 Y–Mn (3.24 Å), 9.2 Y–C (2.56 Å), 9.2 Y–Si (3.04 Å), 4.6 Mn–C (1.88 Å) and 4.6 Y–Y (3.36 Å) bonds per nm², for the two new faces together.", "Another cut of this face gives 1.98 J/m²."]}, "run_times": {"this_property": ["The learned potential PET-OMat, first guess at the structure, which DFT may not use (7 atoms): 12 s on 4 vCPUs (Intel Xeon).", "The learned potential PET-OMat, screening and relaxations of candidate slabs, 3 runs (at most 96 atoms): from 36 s (1 face) to 2.9 min (14 faces) on 16 vCPUs (AMD EPYC), summing to 4.5 min.", "r²SCAN relaxation in a fixed cell, 5 runs (spin-polarised, cell with vacuum): from 42 s (14 atoms, 100 k-points, 7 steps) to 4.2 min (42 atoms, 30 k-points, 9 steps) on 16 vCPUs (AMD EPYC), summing to 9.5 min.", "r²SCAN single point, 10 runs (spin-polarised): from 29 s (14 atoms, 196 k-points, cell with vacuum) to 2.6 min (42 atoms, 56 k-points, cell with vacuum) on 16 vCPUs, summing to 14 min.", "Together these used 7.4 vCPU-hours.", "These runs were for 5 cuts of its faces together."]}}